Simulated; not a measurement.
{"formula": "CaIrGaAl", "space_group": "C2/m", "property": "electric field gradients and quadrupole couplings", "method": {"name": "r²SCAN", "program": "dft", "known_error": "These runs use's own PAW data, which differ from the ground state's."}, "notes": ["The gradients are for atoms at rest. Vzz is the tensor's principal value of largest size. A coupling is the size of eQVzz/h, for the isotope's tabulated quadrupole moment Q (Stone, IAEA, INDC(NDS)-0833, 2021).", "Spin–orbit coupling is left out, which can move the gradients at and beside Ir. In our tests it moved some heavy elements' by next to nothing, and Bi's in Bi₂Se₃ by over half."], "caution": "Some of these results are doubtful; see the notes after them.", "structure": {"cell": {"a": 10.598, "b": 4.167, "c": 7.135, "beta": 90.69}, "sites": [["Ca", "4i", 0.0593, 0, 0.256], ["Ir", "4i", 0.2157, 0, 0.7489], ["Ga", "4i", 0.3406, 0, 0.4447], ["Al", "4i", 0.3264, 0, 0.0605]], "relaxed_in": "r²SCAN", "starting_structure": "a calculated one from the Open Quantum Materials Database"}, "values": {"sites": {"Ca": {"Vzz_1e21_V_per_m2": -3.95, "asymmetry": 0.69, "isotope": "43Ca", "quadrupole_coupling_size_MHz": 3.9, "highest_NQR_line_MHz": 0.793}, "Ir": {"Vzz_1e21_V_per_m2": 13.7, "asymmetry": 0.28, "Vzz_axis": "at 70° to its shortest bond (to Al)", "isotope": "191Ir", "quadrupole_coupling_size_MHz": 269, "highest_NQR_line_MHz": 136}, "Ga": {"Vzz_1e21_V_per_m2": 9.13, "asymmetry": 0.03, "isotope": "69Ga", "quadrupole_coupling_size_MHz": 37.7, "highest_NQR_line_MHz": 18.9}, "Al": {"Vzz_1e21_V_per_m2": 3.89, "asymmetry": 0.03, "isotope": "27Al", "quadrupole_coupling_size_MHz": 13.8, "highest_NQR_line_MHz": 4.14}}}, "ground_state": {"method": "r²SCAN", "program": "dft", "energy_above_hull_meV_per_atom": 64, "magnetic_order": "none"}, "notes_on_the_results": {"notes": ["By Löwdin's projections in the DFT code, Ir's d orbitals hold 8.24 electrons, and dxy + dx²−y² − (dxz + dyz)/2 − dz² is −0.08, with z along the axis of Vzz. These counts move charge from anions to cations, so they compare only between sites with like neighbours, and to about 0.03 electron. A positive imbalance makes Vzz more positive, but uneven p orbitals, which aren't counted, often outweigh it.", "The gradient at Ir is less sure than the known error says.", "At Ca, Ga and Al, a coarser mesh of k-points may change the gradient by up to a quarter, or by 0.04 × 10²¹ V/m² where it is small."]}, "run_times": {"this_property": ["r²SCAN single point with electric field gradients (8 atoms, 2,520 k-points): 46 s on 16 vCPUs (Intel Xeon).", "r²SCAN single point with electric field gradients on a coarser k-mesh as a check (8 atoms, 1,296 k-points): 1.8 min on 4 vCPUs (Intel Xeon).", "r²SCAN single point (8 atoms, 576 k-points): 12 s on 16 vCPUs (AMD EPYC).", "Together these used 23 vCPU-minutes."]}}